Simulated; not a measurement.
{"formula": "CaTi2O4", "space_group": "Pnma", "property": "refractive index and optical absorption", "method": {"name": "r²SCAN+U by independent particles, moved to HSE06's gap, without excitons, local fields, phonons or spin–orbit coupling", "program": "dft", "known_error": "We have no test on magnets, and in our tests on 54 other crystals with direct gaps over 1.2 eV, it missed the refractive index measured below the gap by 3% on average."}, "notes": ["In a magnet one shift for all transitions is crude, and those within an ion's own shell, which colour many such crystals, are missing. Its magnetic order, with its orbitals, has less symmetry than the given structure, and so adds to any difference between polarisations. Domains, or warmth, would average that part out.", "HSE06 can hold up moments and open a false gap in a compound that is really a metal, as many with one d electron or a mixed valence are.", "The onsets share the error of HSE06's gap. In our tests on seven magnetic oxides of Ti or V, HSE06's gap was 0.9 to 2.2 eV wider than the measured one.", "The remaining notes are on the crystal's structure and ground state.", "r²SCAN+U can choose the wrong magnetic order, or give one to a crystal that really has none.", "A U can give moments to a compound with one d electron that really has none, as it does the metal SrVO₃, and VO₂, whose ions really pair."], "caution": "Some of these results are doubtful; see the notes after them.", "structure": {"cell": {"a": 9.303, "b": 3.085, "c": 10.815}, "sites": [["Ca", "4c", 0.2444, 0.25, 0.1518], ["Ti", "4c", 0.0684, 0.25, 0.3883], ["Ti", "4c", 0.0812, 0.25, 0.8942], ["O", "4c", 0.0855, 0.25, 0.5693], ["O", "4c", 0.2854, 0.25, 0.8329], ["O", "4c", 0.385, 0.25, 0.5279], ["O", "4c", 0.4807, 0.25, 0.278]], "relaxed_in": "r²SCAN+U (U = 1.4 eV on Ti)", "starting_structure": "a calculated one from the Alexandria database"}, "values": {"refractive_index_at_long_wavelengths": 2.15, "electronic_permittivity": 4.62, "refractive_index_at_589_nm": 2.27, "refractive_index_at_589_nm_by_polarisation": {"along a": 2.2, "along b": 2.25, "along c": 2.34}, "birefringence_at_long_wavelengths": 0.074, "birefringence_at_589_nm": 0.134, "abbe_number": null, "onset_of_direct_absorption_at_1_per_μm_eV": 2.31, "onset_above_band_gap_eV": 0.2, "onset_of_direct_absorption_at_10_per_μm_eV": 4.26, "direct_absorption_at_589_nm_per_μm": 0, "efficiency_of_an_ideal_solar_cell_0.5_μm_thick_by_direct_absorption_percent": 13.9}, "ground_state": {"method": "r²SCAN+U", "program": "dft", "energy_above_hull_meV_per_atom": 15, "magnetic_order": "antiferromagnetic"}, "notes_on_the_results": {"notes": ["Every transition is moved up by 0.87 eV, which makes the least direct gap 2.30 eV, as in HSE06. The band gap in HSE06 is 2.11 eV, and without phonons nothing is absorbed between the two.", "The transition across r²SCAN+U's least direct gap is weak: its Kane energy 2|p|²/m is 0.02 eV, as a mean over polarisations (0.00 along a, 0.00 along b and 0.05 along c). That is summed over the 2 transitions within about 0.03 eV of the lowest. No transition at that point up to 3.0 eV higher has a mean Kane energy of 1 eV.", "Some polarisation reaches 1 per μm at 2.30 eV, and at 2.56 eV all of them do, a spread of 0.26 eV. By axis, it is first reached at 2.53 eV along a, 2.50 eV along b and 2.30 eV along c.", "Up to 9 eV, the mean ε₂, smoothed by 0.1 eV, has peaks of 0.83 at 3.0 eV, 2.5 at 4.5 eV and 4.6 at 6.3 eV.", "The mean index rises by 0.1273 from 656 to 486 nm, for an Abbe number of 10.0, which doesn't count, since the crystal absorbs at or near those wavelengths.", "Sunlight (AM1.5G) offers 12.4 mA/cm² above the band gap of 2.11 eV, of which a film 500 nm thick on a mirror, with no reflection at its front, absorbs 8.4 by direct transitions. With only the radiative loss of a perfect absorber with that gap, a film's efficiency would be 13.9%.", "The order of its spins splits polarisations that the given structure makes alike, so the spread of the onsets is unsure, and the birefringence may owe something to that order.", "The remaining notes are on the crystal's structure and ground state.", "The crystal lies 15 meV per atom above another structure of this formula, a measured one (COD 1008153) in space group Cmcm."]}, "run_times": {"this_property": ["HSE06 single point with band energies (56 atoms, 12 k-points, bands at 7 k-points, spin-polarised): 1.7 min on 32 vCPUs (AMD EPYC).", "r²SCAN+U single point with independent-particle optics (56 atoms, 60 k-points, 30-point k-mesh for the optics, 496 bands, k·p interpolation between the k-points, spin-polarised): 4.4 min on 16 vCPUs (AMD EPYC).", "r²SCAN+U single point with independent-particle optics (56 atoms, 60 k-points, 1 k-point for the optics, 188 empty bands, spin-polarised): 3.9 min on 16 vCPUs (AMD EPYC).", "Together these used 3.1 vCPU-hours."]}}